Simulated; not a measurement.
{"formula": "Li2AcNpF8", "space_group": "I-4", "property": "refractive index and optical absorption", "method": {"name": "r²SCAN by independent particles, moved to HSE06's gap, without excitons, local fields, phonons or spin–orbit coupling", "program": "dft", "known_error": "We have no test on magnets, and in our tests on 54 other crystals with direct gaps over 1.2 eV, it missed the refractive index measured below the gap by 3% on average."}, "notes": ["In a magnet one shift for all transitions is crude, and those within an ion's own shell, which colour many such crystals, are missing. Its magnetic order, with its orbitals, has less symmetry than the given structure, and so adds to any difference between polarisations. Domains, or warmth, would average that part out. With Np, spin–orbit coupling could lower the edge by anything from almost nothing to about 1.2 eV, and no value from this spectrum is corrected for that. If p, d or f levels of Np form a band edge, spin–orbit coupling mixes them, which can brighten a weak or forbidden transition, though not one that parity forbids. r²SCAN misplaces the f levels of Np, so the transitions from or to them are unreliable.", "Spin–orbit coupling, which is left out, splits a partly filled f shell, and may change the gap and this spectrum markedly.", "The onsets share the error of HSE06's gap. We have no test on such magnets, and in our tests on four magnetic dioxides of actinides HSE06 missed the measured gap by 0.3 eV on average.", "The remaining notes are on the crystal's structure and ground state.", "A partly filled 5f shell has several states in r²SCAN, and a calculation can end in one that is up to 0.1 eV per atom above the lowest, with another gap and another ranking of the magnetic orders.", "The ground state's moments on neptunium are the spins alone, without the orbital moments that spin–orbit coupling brings. The real moments on neptunium, and their order, may be quite different, or they may vanish.", "r²SCAN puts the filled 5f levels of neptunium too high and the empty ones too low, so the real gap may be much wider than r²SCAN's, as it was by 1.5 to 2 eV in our tests of three dioxides.", "With spin–orbit coupling a gap in r²SCAN is usually too narrow, so it needn't be nearer the real one than the gap without.", "r²SCAN can choose the wrong magnetic order, or give one to a crystal that really has none."], "caution": "Some of these results are doubtful; see the notes after them.", "values": {"refractive_index_at_long_wavelengths": 1.52, "electronic_permittivity": 2.32, "refractive_index_at_589_nm": 1.53, "refractive_index_at_589_nm_by_polarisation": {"across c": 1.52, "along c": 1.55}, "birefringence_at_long_wavelengths": 0.024, "birefringence_at_589_nm": 0.026, "abbe_number": 76, "onset_of_direct_absorption_at_1_per_μm_eV": 4.15, "onset_above_band_gap_eV": 0.08, "onset_of_direct_absorption_at_10_per_μm_eV": 5.88, "direct_absorption_at_589_nm_per_μm": 0, "efficiency_of_an_ideal_solar_cell_0.5_μm_thick_by_direct_absorption_percent": 0.0}, "structure": {"cell": {"a": 5.338, "c": 11.842}, "sites": [["Li", "2a", 0, 0, 0], ["Li", "2c", 0, 0.5, 0.25], ["Ac", "2b", 0, 0, 0.5], ["Np", "2d", 0, 0.5, 0.75], ["F", "8g", 0.139, 0.2702, 0.9176], ["F", "8g", 0.1549, 0.7716, 0.326]], "relaxed_in": "r²SCAN", "starting_structure": "a calculated one from the Alexandria database"}, "ground_state": {"method": "r²SCAN", "program": "dft", "energy_above_hull_meV_per_atom": 66, "magnetic_order": "antiferromagnetic"}, "notes_on_the_results": {"notes": ["Every transition is moved up by 1.98 eV, which makes the least direct gap 4.08 eV, as in HSE06. That is also its band gap.", "The transition across r²SCAN's least direct gap is forbidden or nearly so: its Kane energy 2|p|²/m is under 0.01 eV. No transition at that point up to 3.0 eV higher has a mean Kane energy of 1 eV.", "The polarisations' onsets lie close together: their spread, from where one reaches 1 per μm to where all do, is 0.07 eV.", "Up to 11 eV, the mean ε₂, smoothed by 0.1 eV, has peaks of 0.66 at 6.0 eV and 0.50 at 7.7 eV.", "The order of its spins splits polarisations that the given structure makes alike, so the spread of the onsets is unsure, and the birefringence may owe something to that order.", "The remaining notes are on the crystal's structure and ground state.", "In its magnetic order, a distortion strains the crystal by up to 0.5% and shifts atoms by up to 0.01 Å, which is averaged out in the structure that is given."]}, "run_times": {"this_property": ["HSE06 single point with band energies, 2 runs (24 atoms, 18 k-points, bands at 6 k-points, spin-polarised): 8.1 to 11 min each on 32 vCPUs (Intel Xeon).", "PBEsol+U single point, 2 runs (24 atoms, 8 k-points, spin-polarised): 29 s to 4.4 min each on 4 vCPUs (Intel Xeon).", "PBEsol+U search for the lowest filling of the orbitals (24 atoms, 8 k-points, spin-polarised, light settings): 4.4 min on 4 vCPUs (Intel Xeon).", "r²SCAN single point with independent-particle optics, 2 runs (24 atoms, 128 k-points, spin-polarised): 13 min (1 k-point for the optics, 83 empty bands) and 47 min (121 empty bands, k·p interpolation between the k-points) on 16 vCPUs (Intel Xeon).", "Together these used 27 vCPU-hours."]}}